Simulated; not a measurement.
{"formula": "K2BC3N3", "space_group": "Fdd2", "property": "refractive index and optical absorption", "method": {"name": "r²SCAN by independent particles, moved to HSE06's gap, without excitons, local fields, phonons or spin–orbit coupling", "program": "dft", "known_error": "In our tests on 54 crystals with direct gaps over 1.2 eV, it missed the refractive index measured below the gap by 3% on average, while Abbe numbers were about a quarter too high, and absorption near the edge was often only half the measured."}, "notes": ["Local fields, which are strong in a molecule or a molecular ion, would lower the index most along its bonds, and can halve the birefringence.", "The onsets share the error of HSE06's gap. In our tests on 150 semiconductors to which it gave 1 to 4 eV, HSE06 missed the measured gap by 0.3 eV on average, and was up to about 1 eV too narrow in ionic ones.", "The remaining notes are on the crystal's structure and ground state.", "The gap in r²SCAN is typically 20 to 30% too narrow, by our tests."], "values": {"refractive_index_at_long_wavelengths": 1.8, "electronic_permittivity": 3.24, "refractive_index_at_589_nm": 1.89, "refractive_index_at_589_nm_by_polarisation": {"along a": 1.89, "along b": 1.71, "along c": 2.05}, "birefringence_at_long_wavelengths": 0.277, "birefringence_at_589_nm": 0.342, "abbe_number": 11, "onset_of_direct_absorption_at_1_per_μm_eV": 3.46, "onset_above_band_gap_eV": 0.03, "onset_of_direct_absorption_at_10_per_μm_eV": 3.6, "direct_absorption_at_589_nm_per_μm": 0, "efficiency_of_an_ideal_solar_cell_0.5_μm_thick_by_direct_absorption_percent": 1.4}, "structure": {"cell": {"a": 10.708, "b": 13.32, "c": 8.961}, "sites": [["K", "16b", 0.0854, 0.2055, 0], ["B", "8a", 0, 0, 0.2913], ["C", "8a", 0, 0, 0.124], ["C", "16b", 0.1008, 0.4441, 0.8738], ["N", "8a", 0, 0, 0.9925], ["N", "16b", 0.0675, 0.1521, 0.6853]], "relaxed_in": "r²SCAN", "starting_structure": "a calculated one from the Materials Project"}, "ground_state": {"method": "r²SCAN", "program": "dft", "energy_above_hull_meV_per_atom": 344, "magnetic_order": "none"}, "notes_on_the_results": {"notes": ["Every transition is moved up by 0.69 eV, which makes the least direct gap 3.44 eV, as in HSE06. That is also its band gap.", "The transition across r²SCAN's least direct gap, at Γ, is forbidden or nearly so: its Kane energy 2|p|²/m is under 0.01 eV. The first transition at that point whose mean Kane energy is 1 eV or more lies 0.80 eV higher.", "Some polarisation reaches 1 per μm at 3.45 eV, and at 3.59 eV all of them do, a spread of 0.14 eV. By axis, it is first reached at 3.55 eV along a, 3.59 eV along b and 3.45 eV along c.", "Up to 10 eV, the mean ε₂, smoothed by 0.1 eV, has 5 peaks, of which the lowest in energy and the most prominent are 1.7 at 3.8 eV, 13 at 4.6 eV, 6.2 at 8.1 eV and 3.0 at 9.1 eV."]}, "run_times": {"this_property": ["HSE06 single point with band energies (18 atoms, 32 k-points, bands at 3 k-points): 23 s on 16 vCPUs (AMD EPYC).", "r²SCAN single point with independent-particle optics (18 atoms, 4×4×4 k-mesh, 112 bands, k·p interpolation between the k-points): 49 s on 4 vCPUs (AMD EPYC).", "r²SCAN single point with independent-particle optics (18 atoms, 4×4×4 k-mesh, 1 k-point for the optics, 32 empty bands): 23 s on 4 vCPUs (AMD EPYC).", "Together these used 11 vCPU-minutes."]}}